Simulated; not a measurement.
{"formula": "GdRu2SiC", "space_group": "Cmcm", "property": "Mössbauer parameters", "of": {"nucleus": "99Ru"}, "method": {"name": "r²SCAN", "program": "dft", "known_error": "In our tests its isomer shifts missed 11 measured ones by 0.06 mm/s on average, of a range of 1.9."}, "notes": ["The parameters are for atoms at rest. Velocities are for the γ ray of 89.4 keV. The coupling is eQVzz, for the excited level's tabulated quadrupole moment Q of +231 mb (Stone, IAEA, INDC(NDS)-0833, 2021).", "The hyperfine field rests on the calculated magnetic order, leaves out its orbital and dipolar parts, which can be as large, and isn't given as a value. In our tests on two oxides, with parallel spins, it was 0.9 and 2.9 times the measured one.", "The isomer shift is against Ru metal, from the density at the nucleus by a straight line that is fitted to the measured shifts of 11 sites. Four of those are complex ions, which we calculated in salts of our own choice. We haven't compared this nucleus's calculated couplings with measured ones.", "Spin–orbit coupling is left out, which can move the gradients at and beside Gd. In our tests it moved some heavy elements' by next to nothing, and Bi's in Bi₂Se₃ by over half.", "The gradients are those of the magnetic state, whose order, uneven filling of the orbitals or slight distortion can give a site a gradient or an asymmetry that the structure's symmetry forbids.", "The remaining notes are on the crystal's structure and ground state.", "r²SCAN can choose the wrong magnetic order in a metal."], "values": {"sites": {"Ru": {"isomer_shift_mm_per_s": -0.12, "quadrupole_coupling_mm_per_s": -0.63, "Vzz_1e21_V_per_m2": -8.12, "asymmetry": 0.48, "Vzz_axis": "at 79° to its shortest bond (to C)", "contact_hyperfine_field_T": null}}}, "structure": {"cell": {"a": 3.835, "b": 11.052, "c": 7.133}, "sites": [["Gd", "4c", 0, 0.4509, 0.25], ["Ru", "8f", 0, 0.1642, 0.0574], ["Si", "4c", 0, 0.7297, 0.25], ["C", "4a", 0, 0, 0]], "relaxed_in": "r²SCAN", "starting_structure": "a measured one from the Crystallography Open Database"}, "ground_state": {"method": "r²SCAN", "program": "dft", "energy_above_hull_meV_per_atom": 0, "magnetic_order": "antiferromagnetic"}, "notes_on_the_results": {"notes": ["At Ru the calculation gives a contact hyperfine field of zero.", "By Löwdin's projections, Ru's d orbitals hold 7.29 electrons, and dxy + dx²−y² − (dxz + dyz)/2 − dz² is −0.16, with z along the axis of Vzz. These counts move charge from anions to cations, so they compare only between sites with like neighbours, and to about 0.03 electron. A positive imbalance makes Vzz more positive, but uneven p orbitals, which aren't counted, often outweigh it."]}, "run_times": {"this_property": ["r²SCAN single point with electric field gradients, 2 runs (20 atoms, spin-polarised): 2.1 min (336 k-points) and 3.7 min (630 k-points) on 16 vCPUs (AMD EPYC).", "r²SCAN single point (20 atoms, 400 k-points, spin-polarised): 2.9 min on 16 vCPUs (AMD EPYC).", "Together these used 2.3 vCPU-hours."]}}